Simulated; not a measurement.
{"formula": "Mg2Ga2Al3", "space_group": "C2/m", "property": "orbital make-up of the electronic states", "method": {"name": "r²SCAN, with Löwdin's projections of the states", "program": "our DFT code", "known_error": "In our tests on 61 crystals, our DFT code and VASP agreed within 0.05 eV on a centre and 1 point on a share nine times in ten, but another choice of orbitals often changes a share by 10 to 60% of itself, and typically moves a centre by 0.1 eV, or by 0.3 for an early metal's d and 0.7 for a metal's p."}, "notes": ["Our DFT code projects the states on free atoms' orbitals, made orthogonal by Löwdin's method, and our own script averages over energy, so counts and shares are approximate.", "A shell's centre is the mean energy of the middle 80% of its filled states, over all its element's atoms, and its marks are the means around their 10% and 90% points. Its count includes its share of the bonds, so a formally empty shell has one too.", "Energies are from the Fermi level, and states are counted down to −17 eV. A shell may have gaps between its marks, so its centre is a mean and needn't be a level. Weight in a distant band can pull a mark far out, and the centre too.", "Densities of states are of both spins, and are converged to about 5%, except beside narrow peaks and in dips. Those at the Fermi level are averaged over about 0.1 eV, so beside a steep edge they take in its tail.", "The rest of the states lies in shells that aren't named, such as most elements' outer s, or in no orbital, as between the atoms. Most metals' empty p shells aren't projected on, so their neighbours' counts and shares take in part of that weight."], "structure": {"cell": {"a": 9.494, "b": 4.025, "c": 6.678, "beta": 94.78}, "sites": [["Mg", "4i", 0.3816, 0, 0.6767], ["Ga", "4i", 0.0943, 0, 0.6424], ["Al", "2a", 0, 0, 0], ["Al", "4i", 0.3111, 0, 0.1258]], "relaxed_in": "r²SCAN", "starting_structure": "a calculated one from the Alexandria database"}, "values": {"filled_shells": {"Ga 4s": {"electrons_per_atom": 1.2, "centre_eV": -6.7, "lower_mark_eV": -9.9, "upper_mark_eV": -1.9}, "Ga 4p": {"electrons_per_atom": 2.8, "centre_eV": -3.36, "lower_mark_eV": -7.4, "upper_mark_eV": -0.7}, "Al 3p": {"electrons_per_atom": 2.3, "centre_eV": -3.94, "lower_mark_eV": -8.5, "upper_mark_eV": -0.8}}, "states_at_the_fermi_level_per_eV_per_atom": 0.26, "mean_states_per_eV_per_atom_in_ranges_from_the_fermi_level": {"−1.5 to 0 eV": 0.33, "−0.3 to 0 eV": 0.28, "0 to 0.3 eV": 0.25, "0 to 1.5 eV": 0.33}, "shares_at_the_fermi_level_percent": {"Al 3p": 41, "Ga 4p": 30, "Ga 4s": 5, "the rest": 24}, "states_at_the_fermi_level_per_eV_per_atom_of_its_element": {"Ga 4s": 0.042, "Ga 4p": 0.27, "Al 3p": 0.25}}, "ground_state": {"method": "r²SCAN", "program": "our DFT code", "energy_above_hull_meV_per_atom": 47, "magnetic_order": "none"}, "notes_on_the_results": {"notes": ["Within 1.5 eV of the Fermi level the density of states, per eV and atom and averaged over about 0.1 eV, is highest (0.44) at +1.45 eV. Within 1.5 eV of the Fermi level it is lowest (0.25) at +0.15 eV."]}, "run_times": {"this_property": ["Our DFT code, r²SCAN single point with density of states (7 atoms, 600 k-points, 3,240-point k-mesh for the density of states): 24 s on 16 vCPUs (AMD EPYC)."]}}